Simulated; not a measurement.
{"material": "amorphous SiO₂/largely crystalline HfO₂ with an oxide layer of Ba, at 10.9×10¹⁴ cations/cm²", "family": "thinner and thicker dipole layers between amorphous silica and largely crystalline hafnia", "design": {"dopant": "Ba", "codopant": null, "share": 50, "cations": 12}, "added_cations_1e14_per_cm2": {"Ba": 10.88}, "method": "Learned potentials made this structure. NEP89 quenched the two films, and PET-MAD relaxed them, and then, with every mass set to 25 u, melted the middle of the stack at 5000 K, held it at 3200 K for 4.5 ps, cooled it to 1400 K in 9 ps and then to 100 K, and relaxed it. r²SCAN at 500 eV (PAW, Γ point, dipole correction) then relaxed it for up to 12 steps, towards 0.12 eV/Å. Atoms tagged 0 stayed where the potentials put them, and those tagged 2 moved as one body. The undoped stacks' and crystalline oxides' values were calculated beforehand in the DFT code, with the same PAW files. A threshold shift is the vacuum step of a blank, which is the same stack with a layer of HfO₂, less this stack's. The blank's layer has as many cations as this one. What HSE06 adds to the blank is taken from a blank with eight. No cell was tested for whether bonds still join the silica to the hafnia.", "check_against_measurements": "At this dose the method failed its check. With La, Al and Y, mean shifts from the blank were 0.37 V off, where predicting no shift gives 0.29, though the three came out in the measured order. From the stack with no layer, which wasn't the check's zero, they were 0.20 V off. The measured values were interpolated or scaled from other doses, and the other elements and quantities are unchecked at this one. No measured shift was compared for Ba.", "limits": "There is no silicon channel, gate metal or fixed charge, and the layer was put at the interface by hand. The potentials have no explicit long-range electrostatics. PET-MAD's energies favour large dipoles more than r²SCAN's do, so it probably exaggerates differences between layers. The slab's free faces can set its gap. The melt's height is fixed by an assumed volume for each oxide, which the added thickness mostly repeats.", "note": "This is one small glass. Its step scatters from glass to glass by 0.6 to 1.2 V, depending on the layer, so only the mean of many is a prediction. A state's shares are as the DFT code divides it among the atoms, and another division would give other shares.", "zero_of_the_shifts": "The blank only adds HfO₂ to HfO₂, which should shift nothing, yet its vacuum step lies 0.41 ± 0.05 V from that of the stack with no layer, for an unknown cause. So the zero of these shifts is unsure by about that much, and those from the blank were mostly more negative than the measured ones.", "threshold_shift_of_all_cells_V": {"mean": -1.905, "standard_error": 0.092, "cells": 128, "mean_from_the_stack_with_no_layer": -1.495}, "r2SCAN": {"vacuum_step_hafnia_less_silica_eV": -1.046, "slab_gap_eV": 3.495, "highest_filled_state_shares": {"O": 0.88, "Si": 0.0, "Hf": 0.0, "Ba": 0.12}, "lowest_empty_state_shares": {"O": 0.46, "Si": 0.02, "Hf": 0.02, "Ba": 0.5}, "threshold_shift_V": 0.301, "largest_force_left_eV_per_angstrom": 0.107, "dopants": {"Ba": {"effective_coordination_number": 5.0, "oxygen_bond_angstrom": 2.658, "share_of_its_oxygens_on_Si": 0.54, "share_of_its_oxygens_on_Hf": 0.43}}, "Si_O_Si_bridges": 43, "oxygens_on_one_Si": 11, "O_O_bonds": 0}, "structure_from_the_learned_potentials": {"cell_angstrom": [10.5, 10.5, 31.0], "elements": "O O O Si O Si O Si O O O Si Si O Si O Si O O Si O O O Si Si O O O Si Si O Si O Si O Si O Si O Si O O Si O Si O O O O Si O O O O O O O O O O Si O Si O Si O O O O O Si O Hf Hf O Hf O O O O O O Hf O Hf Hf O Hf O Hf O O O O O Hf Hf Hf O O Hf O Hf O O O O Hf Hf O O O Hf O O O Hf O O Hf O O O Hf O O O O O O Hf O Hf O O O Hf O O Hf O O Hf O O Ba O O Ba Ba Ba Ba Ba O Ba O Ba O O O Ba O O Ba Ba O Ba O", "tags": "111010011010001111101001000000111001010101100100101101010011110010001110222112122122121111221112111212121121212122121122212221212111212212121221111111111111111111111111", "positions_angstrom": [[2.435, 5.94, 9.8], [4.755, 0.225, 9.789], [8.858, 8.535, 15.541], [3.048, 6.274, 8.38], [5.508, 6.022, 10.079], [3.704, 4.766, 5.915], [3.866, 1.414, 7.425], [5.286, 9.533, 10.808], [2.32, 7.114, 13.902], [5.513, 8.206, 5.3], [5.294, 6.129, 13.153], [8.765, 9.824, 6.233], [5.03, 0.634, 8.242], [2.208, 0.648, 5.476], [2.43, 9.274, 11.351], [9.063, 0.278, 12.178], [5.629, 7.239, 8.991], [2.214, 9.859, 9.859], [8.372, 1.519, 9.801], [8.962, 6.721, 6.424], [6.239, 4.209, 14.905], [8.94, 5.704, 7.704], [10.147, 10.12, 5.388], [1.216, 6.921, 12.771], [7.987, 1.631, 8.219], [7.657, 6.452, 5.453], [0.04, 3.918, 8.861], [5.44, 9.821, 7.351], [5.764, 9.775, 5.744], [8.961, 4.293, 8.5], [3.966, 8.668, 11.313], [8.041, 7.245, 16.076], [1.254, 1.585, 8.72], [3.611, 1.467, 5.825], [2.461, 5.691, 5.312], [5.708, 5.713, 14.724], [8.666, 0.412, 7.423], [7.806, 4.437, 11.437], [1.766, 6.825, 7.559], [1.054, 10.476, 8.947], [6.324, 6.992, 7.498], [8.156, 4.395, 9.859], [2.5, 4.935, 11.009], [6.371, 1.542, 8.292], [6.106, 6.777, 5.892], [8.772, 3.66, 12.411], [8.414, 3.063, 7.57], [5.112, 5.533, 5.489], [2.395, 10.369, 12.522], [1.471, 6.856, 5.95], [6.204, 8.506, 9.876], [10.195, 10.208, 9.803], [4.819, 0.511, 5.148], [6.008, 10.05, 12.138], [8.879, 8.308, 6.829], [3.949, 4.768, 11.647], [3.632, 4.993, 7.535], [3.628, 3.132, 5.502], [1.362, 8.064, 11.607], [2.134, 3.436, 10.47], [9.505, 0.846, 10.764], [7.351, 5.962, 11.773], [1.202, 9.896, 5.895], [1.726, 8.403, 5.415], [5.553, 5.412, 11.652], [1.096, 9.805, 7.499], [4.09, 7.516, 8.578], [7.354, 10.024, 5.416], [6.242, 3.86, 11.648], [1.389, 5.405, 12.091], [0.838, 2.792, 9.715], [10.402, 6.494, 5.682], [4.156, 9.427, 25.418], [9.413, 9.422, 25.43], [5.303, 0.674, 25.852], [3.203, 9.185, 21.748], [1.715, 4.179, 22.158], [0.376, 2.422, 24.033], [4.537, 2.22, 20.429], [5.628, 5.926, 24.033], [5.299, 4.176, 25.847], [4.401, 5.691, 19.892], [4.152, 5.923, 25.417], [8.159, 2.422, 23.847], [6.005, 0.784, 20.049], [1.494, 0.674, 24.315], [9.484, 4.218, 21.888], [0.813, 7.742, 20.182], [2.43, 8.903, 19.871], [8.153, 5.818, 21.743], [0.379, 9.423, 24.035], [8.154, 5.925, 23.846], [2.033, 0.644, 21.993], [1.766, 2.588, 20.118], [7.151, 2.522, 20.047], [1.488, 7.672, 24.311], [5.636, 4.071, 20.251], [3.035, 2.572, 21.71], [7.426, 7.718, 22.076], [2.862, 0.678, 25.79], [0.458, 0.815, 20.489], [0.056, 7.668, 25.845], [3.177, 5.889, 21.606], [5.298, 7.674, 25.848], [5.687, 0.281, 18.208], [7.32, 5.586, 19.845], [8.117, 0.674, 25.808], [8.97, 6.235, 18.584], [4.153, 2.423, 25.42], [7.008, 0.742, 22.167], [2.902, 5.92, 23.828], [10.377, 7.637, 18.373], [1.49, 4.172, 24.312], [2.907, 9.434, 23.83], [9.552, 0.815, 22.057], [5.634, 9.426, 24.038], [8.358, 2.457, 21.702], [6.928, 6.889, 14.936], [2.859, 4.175, 25.786], [9.41, 2.419, 25.43], [0.374, 5.921, 24.03], [8.753, 1.792, 15.445], [8.113, 7.674, 25.803], [6.744, 4.174, 24.329], [0.056, 4.17, 25.847], [8.959, 5.909, 16.424], [2.906, 2.421, 23.829], [10.194, 9.257, 20.883], [2.86, 7.676, 25.78], [9.762, 2.405, 20.171], [8.388, 9.618, 21.762], [9.694, 6.424, 20.586], [9.408, 5.92, 25.429], [6.932, 4.176, 22.142], [8.113, 4.173, 25.803], [8.162, 9.431, 23.847], [0.377, 4.177, 20.401], [0.06, 0.671, 25.85], [1.683, 7.609, 22.142], [6.748, 0.675, 24.332], [7.555, 9.844, 19.987], [5.633, 2.424, 24.039], [6.743, 7.675, 24.33], [1.747, 5.819, 20.057], [2.377, 9.651, 15.834], [7.266, 1.84, 13.445], [7.503, 7.544, 17.605], [10.042, 4.595, 18.577], [0.877, 7.687, 15.946], [8.204, 8.215, 12.629], [0.525, 0.524, 14.365], [2.981, 0.315, 17.912], [10.318, 4.213, 14.269], [1.742, 2.619, 14.267], [3.446, 2.25, 12.662], [0.461, 0.293, 18.634], [5.698, 7.884, 19.572], [10.266, 6.91, 13.451], [0.095, 2.063, 10.965], [4.55, 6.213, 15.734], [3.448, 4.889, 17.612], [4.724, 10.054, 20.932], [4.266, 4.199, 21.916], [4.193, 8.618, 14.274], [7.579, 3.36, 17.099], [5.385, 3.763, 18.301], [8.646, 10.226, 17.618], [4.293, 7.534, 21.863]]}, "structure_after_r2SCAN": {"cell_angstrom": [10.5, 10.5, 31.0], "elements": "O O O Si O Si O Si O O O Si Si O Si O Si O O Si O O O Si Si O O O Si Si O Si O Si O Si O Si O Si O O Si O Si O O O O Si O O O O O O O O O O Si O Si O Si O O O O O Si O Hf Hf O Hf O O O O O O Hf O Hf Hf O Hf O Hf O O O O O Hf Hf Hf O O Hf O Hf O O O O Hf Hf O O O Hf O O O Hf O O Hf O O O Hf O O O O O O Hf O Hf O O O Hf O O Hf O O Hf O O Ba O O Ba Ba Ba Ba Ba O Ba O Ba O O O Ba O O Ba Ba O Ba O", "tags": "111010011010001111101001000000111001010101100100101101010011110010001110222112122122121111221112111212121121212122121122212221212111212212121221111111111111111111111111", "positions_angstrom": [[2.461, 5.922, 9.797], [4.759, 0.229, 9.788], [8.982, 8.758, 15.149], [3.048, 6.274, 8.38], [5.537, 5.996, 10.031], [3.704, 4.766, 5.915], [3.866, 1.414, 7.425], [5.293, 9.514, 10.775], [2.408, 7.106, 13.724], [5.513, 8.206, 5.3], [5.288, 6.17, 13.023], [8.765, 9.824, 6.233], [5.03, 0.634, 8.242], [2.208, 0.648, 5.476], [2.439, 9.217, 11.267], [9.08, 0.321, 12.163], [5.631, 7.23, 8.979], [2.247, 9.852, 9.794], [8.393, 1.525, 9.792], [8.962, 6.721, 6.424], [6.438, 4.387, 14.757], [8.94, 5.704, 7.704], [10.147, 10.12, 5.388], [1.264, 6.869, 12.646], [7.987, 1.631, 8.219], [7.657, 6.452, 5.453], [0.04, 3.918, 8.861], [5.44, 9.821, 7.351], [5.764, 9.775, 5.744], [8.961, 4.293, 8.5], [3.98, 8.627, 11.237], [8.155, 7.493, 15.723], [1.237, 1.579, 8.672], [3.611, 1.467, 5.825], [2.461, 5.691, 5.312], [5.85, 5.858, 14.559], [8.666, 0.412, 7.423], [7.823, 4.391, 11.425], [1.766, 6.825, 7.559], [1.059, 10.477, 8.937], [6.324, 6.992, 7.498], [8.15, 4.38, 9.844], [2.546, 4.873, 10.966], [6.371, 1.542, 8.292], [6.106, 6.777, 5.892], [8.807, 3.601, 12.366], [8.414, 3.063, 7.57], [5.112, 5.533, 5.489], [2.392, 10.303, 12.438], [1.471, 6.856, 5.95], [6.225, 8.504, 9.844], [10.213, 10.205, 9.812], [4.819, 0.511, 5.148], [6.002, 10.031, 12.108], [8.879, 8.308, 6.829], [3.996, 4.695, 11.581], [3.632, 4.993, 7.535], [3.628, 3.132, 5.502], [1.366, 8.003, 11.459], [2.196, 3.395, 10.369], [9.534, 0.871, 10.751], [7.378, 5.916, 11.739], [1.202, 9.896, 5.895], [1.726, 8.403, 5.415], [5.585, 5.38, 11.592], [1.096, 9.805, 7.499], [4.09, 7.516, 8.578], [7.354, 10.024, 5.416], [6.264, 3.818, 11.615], [1.419, 5.328, 12.026], [0.86, 2.788, 9.675], [10.402, 6.494, 5.682], [4.287, 9.778, 25.03], [9.544, 9.773, 25.042], [5.434, 1.025, 25.464], [3.326, 9.537, 21.34], [1.823, 4.542, 21.776], [0.508, 2.773, 23.646], [4.699, 2.534, 20.164], [5.759, 6.277, 23.645], [5.43, 4.528, 25.459], [4.505, 6.022, 19.555], [4.283, 6.274, 25.03], [8.29, 2.773, 23.459], [6.152, 1.13, 19.634], [1.625, 1.025, 23.928], [9.596, 4.559, 21.515], [0.905, 8.085, 19.815], [2.518, 9.236, 19.484], [8.267, 6.157, 21.373], [0.511, 9.775, 23.647], [8.285, 6.276, 23.458], [2.168, 0.992, 21.6], [1.91, 2.96, 19.724], [7.286, 2.87, 19.684], [1.62, 8.024, 23.924], [5.738, 4.406, 19.939], [3.147, 2.928, 21.336], [7.542, 8.063, 21.694], [2.994, 1.03, 25.403], [0.584, 1.162, 20.111], [0.187, 8.019, 25.457], [3.283, 6.246, 21.231], [5.43, 8.025, 25.461], [5.945, 0.821, 17.734], [7.423, 5.902, 19.483], [8.248, 1.025, 25.421], [9.05, 6.549, 18.237], [4.284, 2.774, 25.032], [7.12, 1.077, 21.774], [3.033, 6.271, 23.441], [10.415, 8.001, 18.038], [1.621, 4.523, 23.925], [3.039, 9.786, 23.442], [9.672, 1.154, 21.676], [5.765, 9.778, 23.65], [8.491, 2.798, 21.331], [7.028, 7.094, 14.618], [2.99, 4.526, 25.398], [9.542, 2.77, 25.042], [0.505, 6.272, 23.642], [8.91, 1.924, 15.307], [8.245, 8.025, 25.415], [6.875, 4.526, 23.941], [0.187, 4.522, 25.46], [9.066, 6.174, 16.118], [3.037, 2.773, 23.441], [10.293, 9.61, 20.496], [2.991, 8.027, 25.393], [9.897, 2.753, 19.803], [8.493, 9.959, 21.376], [9.805, 6.758, 20.232], [9.539, 6.271, 25.041], [7.05, 4.515, 21.778], [8.244, 4.524, 25.415], [8.294, 9.783, 23.46], [0.496, 4.523, 20.034], [0.191, 1.022, 25.462], [1.799, 7.968, 21.755], [6.879, 1.026, 23.945], [7.645, 10.156, 19.604], [5.764, 2.775, 23.651], [6.874, 8.026, 23.942], [1.854, 6.173, 19.661], [2.525, 9.707, 15.661], [7.298, 1.828, 13.448], [7.608, 7.837, 17.237], [10.172, 4.934, 18.209], [0.991, 7.754, 15.717], [8.35, 8.235, 12.338], [0.582, 0.54, 14.25], [3.124, 0.614, 17.566], [10.397, 4.201, 14.198], [1.882, 2.602, 14.15], [3.538, 2.151, 12.506], [0.616, 0.662, 18.26], [5.805, 8.176, 19.197], [10.322, 6.873, 13.334], [0.145, 2.062, 10.94], [4.737, 6.396, 15.596], [3.495, 5.111, 17.333], [4.796, 10.36, 20.368], [4.365, 4.557, 21.576], [4.302, 8.665, 14.112], [7.687, 3.545, 16.947], [5.457, 4.043, 18.017], [8.802, 10.453, 17.266], [4.405, 7.894, 21.488]]}, "run_times": ["melt and quench of 2 cells with the learned potential PET-MAD, 64 runs (168 atoms): 2,013 to 5,289 s each on 4 vCPUs (AMD EPYC, Intel Xeon).", "r²SCAN relaxation, 127 runs (168 atoms): 137 to 1,746 s each on 16 vCPUs (AMD EPYC, Intel Xeon).", "HSE06 single point, 4 runs (168 atoms): 495 to 1,125 s each on 16 vCPUs (AMD EPYC, Intel Xeon).", "r²SCAN relaxation (168 atoms): 643 s on 16 vCPUs (AMD EPYC)."]}